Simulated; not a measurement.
{"formula": "ThAg2", "space_group": "P6/mmm", "property": "relaxed structure and formation energy", "method": {"name": "r²SCAN", "program": "our DFT code", "known_error": "On alloys and other crystals with few anions or none in our tests, it missed measured formation enthalpies by 0.05 eV per atom and volumes by 1.5% on average. Its competing phases and elements may have used one too. Put on one zero, their energies agreed within 0.13 meV per atom in nine of ten, but about one magnetic run in fifty ended in another state."}, "notes": ["A learned potential took the relaxation's first steps, and DFT finished it. No distortion of lower symmetry was looked for, except any that an order of spins or orbitals brings, so the crystal may be unstable against one.", "The values with spin–orbit coupling rest on a further run, with no atom moved. All the others leave it out. In our tests on ThN and ThTe, the coupling raised the formation energy by 0.01 eV per atom in our DFT code, but by 0.06 and 0.03 in VASP.", "The hull is built from a list of measured and predicted phases of these elements, in the same method. Most of those were relaxed by a learned potential and then loosely by DFT, which in a few left the potential's cell as it was.", "In our tests the cohesive energies of 22 transition metals missed by 0.4 eV per atom on average, and a compound carries its elements' errors in proportion.", "In our tests the cohesive energies of Th to Cm missed by up to 1 eV per atom.", "The states at the Fermi level are averaged over about 0.1 eV.", "The formation energy is relative to fcc Th and fcc Ag.", "Thorium has no stable isotope, so this crystal is radioactive."], "values": {"formation_energy_eV_per_atom": -0.156, "energy_above_hull_meV_per_atom": 0, "cohesive_energy_eV_per_atom": 4.05, "band_gap_eV": 0.0, "states_at_fermi_level_per_eV_per_atom": 0.46, "unenhanced_sommerfeld_coefficient_mJ_per_K2_per_mol_of_atoms": 1.08, "density_g_per_cm3": 10.83, "volume_Å3_per_atom": 22.89, "magnetic_order": "none", "formation_energy_with_spin_orbit_eV_per_atom": -0.156, "band_gap_with_spin_orbit_eV": 0.0, "states_at_fermi_level_with_spin_orbit_per_eV_per_atom": 0.46, "dimensions_of_bonding": 3, "is_polar": false, "nearest_neighbours_Å": {"Ag–Ag": 2.81, "Th–Ag": 3.27}, "neighbours": {"Th": "12 Ag at 3.27 Å and 2 Th at 3.35 Å", "Ag": "5 Ag (3 at 2.81 and 2 at 3.35 Å) and 6 Th at 3.27 Å"}, "lowest_mixture_of_other_formulas": [{"formula": "Th14Ag51", "space_group": "P-6", "share_of_atoms": 0.739, "formation_energy_eV_per_atom": -0.136, "structure_is_from": "the Materials Project"}, {"formula": "Th2Ag", "space_group": "I4/mcm", "share_of_atoms": 0.261, "formation_energy_eV_per_atom": -0.061, "structure_is_from": "the Materials Project"}], "energy_above_that_mixture_meV_per_atom": -40}, "measured": ["Measured at an unlisted temperature: a = 4.837 Å and c = 3.354 Å (Cirafici and Palenzona, Journal of the Less Common Metals, 1987; COD 1509724). The relaxed volume is 1.1% larger.", "Measured: volume 22.65 Å³/atom (diffraction)."], "structure": {"cell": {"a": 4.867, "c": 3.348}, "sites": [["Th", "1a", 0, 0, 0], ["Ag", "2d", "1/3", "2/3", 0.5]], "relaxed_in": "r²SCAN", "before_relaxation": {"source": "a measured one from the Crystallography Open Database", "space_group": "P6/mmm", "cell": {"a": 4.837, "c": 3.354}, "sites": [["Th", "1a", 0, 0, 0], ["Ag", "2d", "1/3", "2/3", 0.5]]}}, "notes_on_the_results": {"notes": ["Another structure of this formula, in space group Imma, lies 1 meV per atom above the crystal, which counts as a tie, and has nearly the same volume.", "The relaxed crystal is itself among the listed phases, one from the Materials Project, and the Materials Project or the COD lists a sample in its space group.", "No lower state came from starting with parallel or opposed spins. The first, coarse run had moments, which died in the relaxation."]}, "run_times": {"relaxation_and_ground_state": ["Our DFT code, r²SCAN single point, 11 runs: from 4 s (3 atoms, 588 k-points, light settings) to 18 s (6 atoms, 352 k-points, spin-polarised, light settings) on 4 vCPUs (AMD EPYC), summing to 85 s.", "Our DFT code, r²SCAN relaxation, 2 runs (3 atoms, 704 k-points, spin-polarised, 5 steps): 8 to 11 s each on 4 vCPUs (AMD EPYC).", "Our DFT code, r²SCAN relaxation (3 atoms, 3,920 k-points, 5 steps): 9 s on 16 vCPUs (AMD EPYC).", "Our DFT code, r²SCAN single point with band energies (3 atoms, 768 k-points, bands at 272 k-points): 7 s on 4 vCPUs (AMD EPYC).", "Our DFT code, r²SCAN single point with density of states (3 atoms, 2,448 k-points): 11 s on 4 vCPUs (AMD EPYC).", "Our DFT code, r²SCAN+SOC single point with density of states (3 atoms, 2,448 k-points): 7 s on 16 vCPUs (AMD EPYC).", "Together these used 12 vCPU-minutes."]}}